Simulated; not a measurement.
{"formula": "Rb2Sc2NpS6", "space_group": "C2/m", "property": "Bader charges", "method": {"name": "r²SCAN+rVV10, with Bader's analysis of the density", "program": "our DFT code", "known_error": "In our tests on over 100 crystals, our DFT code's and VASP's mean charges of an element differed by 0.01 e in the median, and by about 0.3 e at most, in perchlorates, where our DFT code's match a calculation with all the electrons."}, "notes": ["A Bader charge is not an oxidation state: in a salt it's usually smaller, and in an alloy it also counts how the atoms share the space.", "Our own script averages the atoms' charges, and gives any maximum of the density on a bond between two like atoms of a non-metal or metalloid to those atoms.", "The values leave out spin–orbit coupling.", "The remaining notes are on the crystal's structure and ground state.", "A partly filled 5f shell has several states in r²SCAN, and a calculation can end in one that is up to 0.1 eV per atom above the lowest, with another gap and another ranking of the magnetic orders.", "The ground state's moments on neptunium are the spins alone, without the orbital moments that spin–orbit coupling brings. The real moments on neptunium, and their order, may be quite different, or they may vanish.", "r²SCAN puts the filled 5f levels of neptunium too high and the empty ones too low, so the real gap may be much wider than r²SCAN's.", "With spin–orbit coupling a gap in r²SCAN+rVV10 is usually too narrow, so it needn't be nearer the real one than the gap without.", "r²SCAN+rVV10 can choose the wrong magnetic order, or give one to a crystal that really has none."], "caution": "The crystal's structure or ground state is in some doubt; see the notes after the results.", "values": {"mean_charges_e": {"Rb": 0.82, "Sc": 1.88, "Np": 2.04, "S": -1.24}, "mean_basin_volumes_Å3": {"Rb": 27.9, "Sc": 10.2, "Np": 18.8, "S": 31.7}}, "structure": {"cell": {"a": 6.636, "b": 11.555, "c": 8.056, "beta": 105.95}, "sites": [["Rb", "4g", 0, 0.1662, 0], ["Sc", "4h", 0, 0.3334, 0.5], ["Np", "2c", 0, 0, 0.5], ["S", "4i", 0.282, 0, 0.3159], ["S", "8j", 0.2319, 0.1713, 0.6834]], "relaxed_in": "r²SCAN+rVV10", "starting_structure": "a calculated one from the Alexandria database"}, "ground_state": {"method": "r²SCAN+rVV10", "program": "our DFT code", "energy_above_hull_meV_per_atom": 0, "magnetic_order": "antiferromagnetic", "kind_of_order_is_decided_in_this_method": false}, "notes_on_the_results": {"notes": ["The basins leave out 4% of the cell, where the density is under 0.001 electrons per bohr³.", "The remaining notes are on the crystal's structure and ground state.", "The magnetic order is undecided, since the orders that were compared may have ended in different structures or states."]}, "run_times": {"this_property": ["Our DFT code, r²SCAN+rVV10 single point with Bader charges (22 atoms, 90 k-points, spin-polarised): 13 min on 16 vCPUs (Intel Xeon)."]}}